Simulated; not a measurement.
{"formula": "SiC", "space_group": "P3m1", "property": "band gap", "method": {"name": "HSE06, without phonons or spin–orbit coupling, but for the values that name the coupling", "program": "our DFT code", "known_error": "In our tests on 150 semiconductors to which it gave 1 to 4 eV, HSE06 missed the measured gap by 0.3 eV on average, and was up to about 1 eV too narrow in ionic ones."}, "caution": "The crystal's structure or ground state is in some doubt; see the notes after the results.", "structure": {"cell": {"a": 3.079, "c": 90.638}, "sites": [["Si", "1a", 0, 0, 0], ["Si", "1a", 0, 0, 0.0556], ["Si", "1a", 0, 0, 0.1112], ["Si", "1a", 0, 0, 0.2222], ["Si", "1a", 0, 0, 0.2778], ["Si", "1a", 0, 0, 0.3889], ["Si", "1a", 0, 0, 0.4445], ["Si", "1a", 0, 0, 0.5556], ["Si", "1a", 0, 0, 0.6667], ["Si", "1a", 0, 0, 0.7223], ["Si", "1a", 0, 0, 0.8333], ["Si", "1a", 0, 0, 0.8889], ["Si", "1b", "1/3", "2/3", 0.0278], ["Si", "1b", "1/3", "2/3", 0.1389], ["Si", "1b", "1/3", "2/3", 0.1945], ["Si", "1b", "1/3", "2/3", 0.3056], ["Si", "1b", "1/3", "2/3", 0.3612], ["Si", "1b", "1/3", "2/3", 0.4722], ["Si", "1b", "1/3", "2/3", 0.5278], ["Si", "1b", "1/3", "2/3", 0.6111], ["Si", "1b", "1/3", "2/3", 0.6945], ["Si", "1b", "1/3", "2/3", 0.7778], ["Si", "1b", "1/3", "2/3", 0.8611], ["Si", "1b", "1/3", "2/3", 0.9445], ["Si", "1c", "2/3", "1/3", 0.0834], ["Si", "1c", "2/3", "1/3", 0.1667], ["Si", "1c", "2/3", "1/3", 0.25], ["Si", "1c", "2/3", "1/3", 0.3334], ["Si", "1c", "2/3", "1/3", 0.4167], ["Si", "1c", "2/3", "1/3", 0.5], ["Si", "1c", "2/3", "1/3", 0.5833], ["Si", "1c", "2/3", "1/3", 0.6389], ["Si", "1c", "2/3", "1/3", 0.75], ["Si", "1c", "2/3", "1/3", 0.8056], ["Si", "1c", "2/3", "1/3", 0.9167], ["Si", "1c", "2/3", "1/3", 0.9723], ["C", "1a", 0, 0, 0.0208], ["C", "1a", 0, 0, 0.0764], ["C", "1a", 0, 0, 0.132], ["C", "1a", 0, 0, 0.2431], ["C", "1a", 0, 0, 0.2987], ["C", "1a", 0, 0, 0.4097], ["C", "1a", 0, 0, 0.4653], ["C", "1a", 0, 0, 0.5764], ["C", "1a", 0, 0, 0.6875], ["C", "1a", 0, 0, 0.7431], ["C", "1a", 0, 0, 0.8542], ["C", "1a", 0, 0, 0.9098], ["C", "1b", "1/3", "2/3", 0.0487], ["C", "1b", "1/3", "2/3", 0.1597], ["C", "1b", "1/3", "2/3", 0.2153], ["C", "1b", "1/3", "2/3", 0.3264], ["C", "1b", "1/3", "2/3", 0.382], ["C", "1b", "1/3", "2/3", 0.4931], ["C", "1b", "1/3", "2/3", 0.5487], ["C", "1b", "1/3", "2/3", 0.632], ["C", "1b", "1/3", "2/3", 0.7154], ["C", "1b", "1/3", "2/3", 0.7987], ["C", "1b", "1/3", "2/3", 0.882], ["C", "1b", "1/3", "2/3", 0.9654], ["C", "1c", "2/3", "1/3", 0.1043], ["C", "1c", "2/3", "1/3", 0.1876], ["C", "1c", "2/3", "1/3", 0.2709], ["C", "1c", "2/3", "1/3", 0.3543], ["C", "1c", "2/3", "1/3", 0.4376], ["C", "1c", "2/3", "1/3", 0.5209], ["C", "1c", "2/3", "1/3", 0.6042], ["C", "1c", "2/3", "1/3", 0.6598], ["C", "1c", "2/3", "1/3", 0.7708], ["C", "1c", "2/3", "1/3", 0.8264], ["C", "1c", "2/3", "1/3", 0.9375], ["C", "1c", "2/3", "1/3", 0.9931]], "relaxed_in": "r²SCAN", "starting_structure": "a measured one from the Crystallography Open Database"}, "values": {"band_gap_eV": 2.72, "gap_type": "indirect", "valence_top_at": "Γ", "conduction_bottom_at": "M", "least_direct_gap_eV": 3.93, "least_direct_gap_at": "M", "band_gap_with_spin_orbit_eV": 2.71}, "measured": ["Measured on SiC (6H, P63mc): band gap 3.03 eV (0 K, indirect).", "Measured on SiC (phase not stated): band gap 2.3 eV (298 K, one of two polymorphs).", "Measured on SiC (2H, P63mc): band gap 3.3 eV.", "Measured on SiC (3C, F-43m): smallest direct gap 5.8 eV (X5v-X1c critical point transition, assigned with band calculation, reflectivity).", "Measured on SiC (cubic, F-43m): smallest direct gap 6.0 eV (300 K).", "Measured on SiC (3C, F-43m): smallest direct gap 6.0 eV (298 K)."], "ground_state": {"method": "r²SCAN", "program": "our DFT code", "energy_above_hull_meV_per_atom": 0, "band_gap_eV": 2.2, "magnetic_order": "none"}, "notes_on_the_results": {"notes": ["The gap with spin–orbit coupling is HSE06's, less the 0.01 eV that the coupling takes from the gap in r²SCAN on this structure.", "The remaining notes are on the crystal's structure and ground state.", "Another structure of this formula is level with the crystal within the error of its estimate. The estimate rests on a stored DFT result in VASP's r²SCAN, shifted by a fit to the scale of our DFT code's r²SCAN. Only the shift depends on a structure that a learned potential relaxed."]}, "run_times": {"this_property": ["Our DFT code, HSE06 single point with band energies (72 atoms, 49 k-points, bands at 3 k-points): 96 s on 32 vCPUs (AMD EPYC).", "Our DFT code, r²SCAN+SOC single point with band energies (72 atoms, 64 k-points, with a search for the band edges over many further k-points): 4.7 min on 16 vCPUs (AMD EPYC).", "Together these used 2.1 vCPU-hours.", "Of these, the runs added for a study of the band edges with spin–orbit coupling (methods run: r²SCAN+SOC) used 75 vCPU-minutes.", "A calculation may also rest on runs that weren't added for it."]}}